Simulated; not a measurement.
{"property": "adsorption energy beyond DFT", "adsorbate": "RuCp2", "adsorbate_name": "bis(cyclopentadienyl)ruthenium", "adsorbate_formula": "C10H10Ru", "surface": "dried amorphous SiO₂, with strained, exposed Si and 1.4 free OH per nm²", "series": ["Adsorption of compounds of Ru on dried amorphous SiO₂, with strained, exposed Si and 1.4 free OH per nm², changing the ligands", "Adsorption of the compounds MCp2 on dried amorphous SiO₂, with strained, exposed Si and 1.4 free OH per nm², changing the central atom M", "Adsorption of RuCp2 on amorphous SiO₂, changing how the surface is ended"], "definition": "The energy of the slab with one adsorbate, less those of the relaxed clean slab and the free adsorbate, so that a negative one means binding. It has no zero-point, thermal or spin–orbit term.", "slab": "The slab was cut from a glass that the learned potential PET-MAD-S 1.6 quenched from the melt, and that r²SCAN+rVV10 relaxed to zero stress. Its lower part is held, and the cut bonds there are capped with H or OH. That potential chose which silanols to condense, and annealed the top, and r²SCAN+rVV10 then chose among several forms. Its cell has 58 O, 29 Si and 8 H, and one adsorbate on one side, which is 0.69 per nm².", "structures": "A value beyond DFT is from single points on r²SCAN+rVV10's lattice and structures, and not at its own minimum. The structure with the adsorbate is the lowest found in which it stays whole, from poses that learned potentials proposed. No atom of it is within bonding distance of the surface, and it has no ordinary hydrogen bond.", "methods": {"RPA": "Exact exchange and the RPA's correlation on PBEsol's orbitals, with PAW, cutoffs of 570 eV for the orbitals and 200 eV for the response, and the DFT code's own corrections for that cutoff and for the mesh. It takes the whole slab, without spin, in a cell 26 Å high, with the Γ point, and the free adsorbate in a box. rSE adds renormalised single excitations.", "CCSD(T)-corrected": "The slab's value in RPA+rSE, plus CCSD(T)'s less RPA+rSE's on the slab's atoms that lie round the adsorbate, which are cut alike from the clean slab. With H on their 15 cut bonds they make a cluster of 2 separate pieces, H12O6Si6 and H4OSi. CCSD(T) is MP2, extrapolated from triple- and quadruple-zeta sets with half of the counterpoise correction, plus its difference from MP2 in the smaller set, with frozen cores, frozen natural orbitals and a tolerance of 1 meV. The sets are correlation-consistent, with diffuse functions on O, and core–valence ones on Ru, with a pseudopotential past Ni. The cluster's RPA is extrapolated like its MP2, and its functionals take the larger set.", "the functionals": "Plane-wave PAW DFT, with a dipole correction and Gaussian smearing of 0.01 eV, extrapolated to none. r²SCAN+rVV10 relaxed the slabs at a cutoff of 570 eV with the Γ point. rev-vdW-DF2, RPBE-D3, HSE06-D3 and ωB97M-V are self-consistent single points on those structures, at 510 eV (570 for ωB97M-V). D3 is the dftd3 library's, with zero damping for RPBE and Becke–Johnson damping for HSE06. The free adsorbate is in a box, at Γ, relaxed from a conformer that the learned potential OrbMol chose. The DFT code's cutoffs are the middle of a smooth edge, and its single points have its search for lower electronic states. The slab's runs have no spin, and that with the adsorbate was tested for a magnetic state."}, "known_errors": {"beyond DFT": "This sort of face and adsorbate is unchecked against measurements. Against 14 measured energies of small molecules on hydroxylated silica, CCSD(T)-corrected erred by 0.43 eV (79%) on average, nearly all by binding too strongly, which missed our marks; r²SCAN+rVV10 erred by 0.51 eV (95%) in the same cases. All but one set a powder against the best site of one patch of glass, which is a hollow or a strained Si. In tests of convergence alone, a finer mesh or a higher response cutoff moved the RPA by 0.01 eV (1%) on average. A larger cluster moved the corrected value by 0.01 eV (1%). It also keeps the difference between RPA+rSE in plane waves and in Gaussians, which was 0.02 eV (2%) on average and 0.09 eV at most.", "the functionals": "Against 14 measured energies of small molecules on hydroxylated silica, r²SCAN+rVV10 failed our check. It missed them by 0.51 eV on average (95% of their mean), mostly binding too strongly, and changes between like cases by 0.30 eV (326%). The other methods' errors in the energies were 83% in rev-vdW-DF2, 78% in RPBE-D3, 101% in HSE06-D3 and 93% in ωB97M-V. All but one of those cases set a powder against the best site of a small patch of glass, which has deep hollows and strained Si. They leave out additions across a Si–O bond, by a rule made after the first results. On quartz, the one crystal, r²SCAN+rVV10's error was 5%. None of those adsorbates had Ru. In 76 adsorptions of molecules on silicon and, less often, its oxide and nitride, mostly weak ones, the mean differences from our values corrected to CCSD(T) were 8% (0.05 eV) for r²SCAN+rVV10, 10% for rev-vdW-DF2, 12% for ωB97M-V, 15% for RPBE-D3 and 17% for HSE06-D3. In 70 random cases, two searches that were at least as thorough as this one differed by over 0.05 eV in five (by up to 1.2 eV, or about 50%), and in a sixth only one of them found a minimum with the molecule whole. So a lower structure is missed in a few per cent or more. In 25 cases, 1.3 to 2 times the area moved the energy by 0.02 eV on average (1%), and 0.19 at most. In 27 cases on nine crystalline faces, a slab half as thick again moved it by 0.01 eV on average (1%) and 0.08 at most, but on rutile TiO₂(110) the thickness moved it by up to 0.3 eV (12%). "}, "notes": ["This is one patch of 1.5 nm² of one glass, whose sites differ from each other and from other patches'. It has strained small rings, and hollows about 5 Å deep. Its two silanols are a vicinal pair, with no hydrogen bond. One top Si is strongly flattened, and may be unusually reactive.", "The energies here count from a higher, metastable form."], "doubts": ["Some of these results are doubtful; see the notes after them."], "adsorption_energy_eV": {"CCSD(T)-corrected": -0.7, "RPA+rSE": -0.75, "RPA": -0.59, "r²SCAN+rVV10": -0.81, "rev-vdW-DF2": -0.7, "RPBE-D3": -0.75, "HSE06-D3": -0.87, "ωB97M-V": -0.87}, "agreement": "All the methods agree on the sign.", "by_how_much_each_binds_more_than_that_CCSD(T)_value_percent": {"RPA+rSE": 7, "RPA": -16, "r²SCAN+rVV10": 16, "rev-vdW-DF2": 0, "RPBE-D3": 7, "HSE06-D3": 24, "ωB97M-V": 24}, "parts_of_RPA+rSE_eV": {"without_correlation": 0.59, "RPA_correlation": -1.18, "single_excitations": -0.16}, "the_cluster": {"adsorption_energy_on_it_alone_eV": {"r²SCAN+rVV10": -0.59, "ωB97M-V": -0.6, "Hartree–Fock": 0.26, "MP2": -0.61, "RPA": -0.45, "RPA+rSE": -0.59, "CCSD(T)": -0.54}, "the_slab's_CCSD(T)_value_with_r²SCAN+rVV10_in_place_of_RPA+rSE_eV": -0.76, "whole_counterpoise_correction_of_extrapolated_MP2_eV": 0.03, "largest_T1_diagnostic": 0.021, "structure": {"about": "In Å, with z along the outward normal. The cluster's last 15 H are its caps.", "adsorbate": ["Ru 0.00 0.00 0.00", "C -1.01 -0.56 1.84", "C -1.99 -0.27 0.85", "C -1.84 1.09 0.47", "C -0.76 1.65 1.22", "C -0.25 0.62 2.07", "H -0.86 -1.51 2.33", "H -2.73 -0.96 0.46", "H -2.46 1.61 -0.24", "H -0.40 2.66 1.16", "H 0.57 0.73 2.77", "C 0.46 -1.51 -1.50", "C 1.51 -1.49 -0.52", "C 2.11 -0.20 -0.55", "C 1.45 0.58 -1.54", "C 0.42 -0.22 -2.12", "H -0.19 -2.34 -1.70", "H 1.78 -2.31 0.12", "H 2.94 0.13 0.06", "H 1.68 1.60 -1.81", "H -0.27 0.07 -2.90"], "cluster": ["O -0.78 1.13 -5.46", "Si 0.82 1.30 -5.59", "Si -2.15 0.27 -5.44", "Si 1.48 -1.73 -5.19", "O 1.56 -0.09 -5.15", "O -0.06 -2.14 -4.87", "Si -1.08 -3.30 -4.36", "O 2.46 -2.43 -4.11", "O -2.40 -0.42 -4.02", "O -2.17 -2.74 -3.23", "Si 3.24 -3.63 -3.33", "Si -3.27 -1.50 -3.13", "Si -1.17 4.31 -2.40", "O -0.33 3.29 -1.48", "H -0.55 2.36 -1.31", "H 1.15 1.60 -7.01", "H 1.20 2.47 -4.76", "H -2.14 -0.85 -6.40", "H -3.31 1.13 -5.78", "H 1.90 -2.20 -6.54", "H -1.82 -3.84 -5.53", "H -0.21 -4.39 -3.85", "H 3.89 -4.59 -4.25", "H 2.22 -4.41 -2.58", "H 4.34 -2.98 -2.58", "H -3.73 -0.42 -2.22", "H -4.55 -2.25 -3.04", "H -0.89 4.10 -3.85", "H -2.63 4.09 -2.24", "H -0.56 5.62 -2.05"]}}, "notes_on_the_results": {"doubts": ["CCSD(T)'s value moves by 0.06 eV if r²SCAN+rVV10 takes RPA+rSE's place, so it is less sure than usual."]}, "run_times": ["r²SCAN+rVV10 and ωB97M-V on capped clusters or the free adsorbate, in a quadruple-zeta basis, in the DFT code (51 atoms): 17 s on one H200.", "r²SCAN+rVV10 and ωB97M-V on capped clusters or the free adsorbate, in a quadruple-zeta basis, in the DFT code (21 atoms): 9 s on one H100.", "MP2 on capped clusters or the adsorbate, in triple- and quadruple-zeta bases, in the DFT code, 2 runs (21 to 51 atoms): 11 to 119 s each on one H200.", "the RPA on PBEsol's orbitals, for capped clusters or the adsorbate, in triple- and quadruple-zeta bases, in the DFT code, 2 runs (21 to 51 atoms): 11 to 117 s each on one H200.", "CCSD(T) on capped clusters or the free adsorbate, in a triple-zeta basis, in the DFT code, 2 runs (21 to 51 atoms): 15 to 53 s each on one H200.", "the RPA on PBEsol's orbitals, in the DFT code, 2 runs (95 to 116 atoms): 97 to 120 s each on one H200.", "the RPA on PBEsol's orbitals, for the free adsorbate, in the DFT code (21 atoms): 56 s on one H200."]}